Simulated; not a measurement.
{"formula": "CoGa", "space_group": "C2/m", "property": "electric field gradients and quadrupole couplings", "method": {"name": "r²SCAN", "program": "dft", "known_error": "In our tests on 74 crystals, none a known magnet or with a U, 83 quadrupole couplings lay typically 10% from the measured ones, but small ones can be far off, and in four salts with nearly degenerate d orbitals Fe's Mössbauer splittings were mostly 1.6 to 3 times too large."}, "notes": ["The gradients are for atoms at rest. Vzz is the tensor's principal value of largest size. A coupling is the size of eQVzz/h, for the isotope's tabulated quadrupole moment Q (Stone, IAEA, INDC(NDS)-0833, 2021). A site's number counts its element's sites in the structure's order.", "The gradients are those of the magnetic state, whose order, uneven filling of the orbitals or slight distortion can give a site a gradient or an asymmetry that the structure's symmetry forbids. Where it makes a site's atoms differ, the largest is given. An NQR line leaves out the hyperfine field of that order, which would split it.", "The remaining notes are on the crystal's structure and ground state.", "r²SCAN puts the magnetic metals Cr, Fe and Co too low in energy beside many of their compounds, so one that has been made can seem unstable, most of all where that element is among its competing phases.", "r²SCAN can give a metal moments that are too large, or that the real one lacks, and can choose the wrong order."], "caution": "Some of these results are doubtful; see the notes after them.", "structure": {"cell": {"a": 16.642, "b": 2.931, "c": 3.994, "beta": 100.94}, "sites": [["Co", "4i", 0.0594, 0, 0.2909], ["Co", "4i", 0.1887, 0, 0.8875], ["Ga", "4i", 0.3195, 0, 0.6171], ["Ga", "4i", 0.4374, 0, 0.206]], "relaxed_in": "r²SCAN", "starting_structure": "a calculated one from the Alexandria database"}, "values": {"sites": {"Co1": {"Vzz_1e21_V_per_m2": -1.86, "asymmetry": 0.44, "isotope": "59Co", "quadrupole_coupling_size_MHz": 18.9, "highest_NQR_line_MHz": 3.97}, "Co2": {"Vzz_1e21_V_per_m2": -1.31, "asymmetry": 0.56, "isotope": "59Co", "quadrupole_coupling_size_MHz": 13.3, "highest_NQR_line_MHz": 2.76}, "Ga1": {"Vzz_1e21_V_per_m2": -4.24, "asymmetry": 0.53, "Vzz_axis": "at 71° to its shortest bond (to Co)", "isotope": "69Ga", "quadrupole_coupling_size_MHz": 17.5, "highest_NQR_line_MHz": 9.17}, "Ga2": {"Vzz_1e21_V_per_m2": 1.39, "asymmetry": 0.06, "Vzz_axis": "at 37° to its shortest bond (to Co)", "isotope": "69Ga", "quadrupole_coupling_size_MHz": 5.74, "highest_NQR_line_MHz": 2.87}}}, "ground_state": {"method": "r²SCAN", "program": "dft", "energy_above_hull_meV_per_atom": 53, "magnetic_order": "antiferromagnetic"}, "notes_on_the_results": {"notes": ["By Löwdin's projections, Ga1's p orbital along the axis of Vzz holds 0.90 electrons, and the two across it 0.77 each on average; Ga2's p orbital along the axis of Vzz holds 0.80 electrons, and the two across it 0.82 each on average. These counts move charge from anions to cations, so they compare only between sites with like neighbours, and to about 0.03 electron. In our tests an imbalance of under 0.2 electron followed the gradient poorly.", "At Co1 and Co2, a coarser mesh of k-points may change the gradient by up to a quarter, or by 0.04 × 10²¹ V/m² where it is small.", "The remaining notes are on the crystal's structure and ground state.", "The crystal lies 53 meV per atom above another structure of this formula, a measured one (COD 1540151) in space group Pm-3m."]}, "run_times": {"this_property": ["r²SCAN single point with electric field gradients, 2 runs (16 atoms, spin-polarised): 49 s (560 k-points) and 1.8 min (1,080 k-points) on 16 vCPUs (AMD EPYC).", "r²SCAN single point (16 atoms, 640 k-points, spin-polarised): 98 s on 16 vCPUs (AMD EPYC).", "Together these used 68 vCPU-minutes."]}}